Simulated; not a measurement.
{"material": "ZrO2, as a (101) film at -3% biaxial strain", "series": ["ZrO2, in a cell of 32 formula units, as a film at -3% strain: the film's plane changes", "Fluorite oxides, in a cell of 32 formula units, as a (101) film at -3% strain: the host changes", "ZrO2, in a cell of 32 formula units, as a (101) film: the strain changes"], "method": "Plane-wave PAW DFT in our DFT code, with static nuclei, in a neutral periodic cell of 32 formula units, Zr32O64. Structures were searched with the learned potential PET-MAD, which also proposed the steps, and relaxed on r²SCAN+rVV10's forces at the k-point (¼, ¼, ¼). Values in r²SCAN, PBEsol and LDA are each relaxed again in that functional, on its own lattice, and HSE06's are single points on the r²SCAN+rVV10 structures. Energies, gaps and charges are taken on four k-points that include Γ, after a search for lower electronic states, which also tries spin in the main method, and in the others if the gap is narrow. A gap is between the last filled and the first empty level there, a defect's included. The smooth cutoff is centred at 570 eV, or 510 eV in HSE06. The film is a bulk cell with no surfaces, whose plane is held at this strain from the same composition's stress-free polar phase (positive is tensile). It can stretch and shear out of that plane. The polar phase's long axis is a, its polar and spacer layers alternate along b, and its polar axis is c. Space groups are those of the pure oxides. Each phase was tested for a plateau by relaxing its atoms further, towards 0.001 eV/Å, and then its cell if they moved, and any fall of over 0.5 meV per formula unit was kept. Coordinations are Hoppe's effective ones, with their weighted bond lengths. Each rival phase is clamped to the same plane, in the lowest of the orientations that fit it best. The polar phase has the film's named orientation, and is listed again in its own lowest one, which is the fair match for its rivals. Lattices are in the first one's axes. The other methods keep the main one's orientations, which needn't be their lowest, as the functionals differ in how far they favour a denser one. A phase that wasn't found may last in an orientation that fits less well. Two cells' levels are lined up by the mean electrostatic potential at their O atoms. There is no vibrational, surface or interface energy.", "known_errors": ["The checks against measurements give mean differences, for r²SCAN+rVV10 unless another method is named. Our marks were set beforehand. A value's is in brackets, and changes between compositions or stresses have to be within 50% of their size, with 80% going the right way.", "The polar phase's lattice constants, against measured ones of HfO2 with Ce, Y or Zr and of ZrO2: 0.6% off on 16 values (mark 1%). This met our marks.", "The HSE06 gap, against a film of Hf0.5Zr0.5O2: 6% too high on 1 value (mark 10%). This met our marks.", "The tetragonal phase's energy over the monoclinic's at 0 K, against the heats of that change in hot HfO2 and ZrO2: 28% too high on 2 values (mark 30%); the change is 98% off. This missed our marks.", "Whether the dopants with which one lab found a high remanent polarisation (Y, La, Sr, Ba, Nd, Sm and Er) favour polar over monoclinic HfO2, at 6.25%, more than those with a low one (Al, Ga, In, Mg, Co and Ni): 42 of 42 pairs go the right way. This met our marks. The order within either group wasn't tested.", "Which way HfO2's phases move with more Y, Sr, Ba, Mg or Ce, against experiment: 5 of 6 go the right way. This met our marks. The wrong one is Mg's.", "Other dopants weren't checked, nor the effects of vacancies or strain.", "VASP's r²SCAN+rVV10 differs by 6% on 23 energies (of 36 meV per formula unit on average).", "In undoped crystals, on 33 energies (of 47 meV per formula unit on average), the differences from the RPA are 6% for r²SCAN+rVV10, 33% for r²SCAN, 13% for PBEsol, 35% for LDA and 50% for HSE06.", "A doped cell's stress-free phases are searched twice, the second time harder. So a lower form may remain.", "Another quasi-random arrangement of the dopants changed 84 energies between phases by 24% on average, and 28 meV per formula unit at most."], "doubts": ["Some of these results are doubtful; see the notes after them."], "energy_over_the_polar_phase_meV_per_formula_unit": {"monoclinic (P2₁/c)": {"r²SCAN+rVV10": -2.9, "r²SCAN": -19.0, "PBEsol": -10.6, "LDA": 3.6, "HSE06": -33.0, "methods_agree_on_the_sign": "no"}, "antipolar orthorhombic (Pbca)": {"r²SCAN+rVV10": -28.7, "r²SCAN": -24.6, "PBEsol": -24.8, "LDA": -27.2, "HSE06": -21.6, "methods_agree_on_the_sign": "yes"}, "tetragonal (P4₂/nmc)": {"r²SCAN+rVV10": 19.8, "r²SCAN": 22.1, "PBEsol": 17.3, "LDA": -0.2, "HSE06": 20.2, "methods_agree_on_the_sign": "too close to tell"}, "best-oriented polar": {"r²SCAN+rVV10": 0.0, "r²SCAN": 0.0, "PBEsol": 0.0, "LDA": 0.0, "HSE06": 0.0, "methods_agree_on_the_sign": "too close to tell"}}, "lowest_of_these": {"r²SCAN+rVV10": "antipolar", "r²SCAN": "antipolar", "PBEsol": "antipolar", "LDA": "antipolar", "HSE06": "monoclinic"}, "changes": {"from": "ZrO2, as a (101) film at 0% biaxial strain", "the monoclinic (P2₁/c) phase's energy over that of the polar phase in the film's named orientation, in meV per formula unit": {"r²SCAN+rVV10": -88.1, "r²SCAN": -105.3, "PBEsol": -88.3, "LDA": -79.5, "HSE06": -125.5, "methods_agree_on_the_sign": "yes"}, "the antipolar orthorhombic (Pbca) phase's energy over that of the polar phase in the film's named orientation, in meV per formula unit": {"r²SCAN+rVV10": -16.0, "r²SCAN": -15.7, "PBEsol": -14.7, "LDA": -15.1, "HSE06": -15.4, "methods_agree_on_the_sign": "yes"}, "the tetragonal (P4₂/nmc) phase's energy over that of the polar phase in the film's named orientation, in meV per formula unit": {"r²SCAN+rVV10": -8.3, "r²SCAN": -9.4, "PBEsol": -9.9, "LDA": -12.1, "HSE06": -12.2, "methods_agree_on_the_sign": "yes"}, "the best-oriented polar phase's energy over that of the polar phase in the film's named orientation, in meV per formula unit": {"r²SCAN+rVV10": 0.0, "r²SCAN": 0.0, "PBEsol": 0.0, "LDA": 0.0, "HSE06": 0.0, "methods_agree_on_the_sign": "too close to tell"}, "the polar phase's gap, in eV": {"r²SCAN+rVV10": 0.0, "r²SCAN": -0.01, "PBEsol": -0.02, "LDA": -0.02, "HSE06": 0.0, "methods_agree_on_the_sign": "too close to tell"}, "the polar phase's last filled and first empty levels, in eV": {"HSE06": [-0.06, -0.06]}}, "phases": {"polar orthorhombic (Pca2₁)": {"search": "PET-MAD relaxed 1 start, of which 1 kept this phase, and r²SCAN+rVV10 refined 1.", "r²SCAN+rVV10": {"a_b_c_A": [5.271, 4.909, 5.075], "angles_deg": [90.0, 86.7, 90.0], "volume_per_cation_site_A3": 32.78, "by_element": {"Zr": {"coordination": 6.7, "bond_A": 2.125, "bader_charge_e": 2.68}, "O": {"coordination": 3.4, "bond_A": 2.123, "bader_charge_e": -1.34}}, "mean_anion_shifts_from_fluorite_A": {"tetragonal_along_a": 0.359, "polar_along_c": 0.312, "antipolar_along_c": 0.314}, "mean_stress_in_the_plane_GPa": -12.7}, "r²SCAN": {"a_b_c_A": [5.286, 4.92, 5.093], "angles_deg": [90.0, 86.7, 90.0]}, "PBEsol": {"a_b_c_A": [5.259, 4.899, 5.064], "angles_deg": [90.0, 86.7, 90.0]}, "LDA": {"a_b_c_A": [5.218, 4.866, 5.02], "angles_deg": [90.0, 86.7, 90.0]}, "gap_eV": {"r²SCAN+rVV10": 4.4, "r²SCAN": 4.39, "PBEsol": 3.85, "LDA": 3.88, "HSE06": 5.52}}, "monoclinic (P2₁/c)": {"search": "PET-MAD relaxed 2 starts, of which 2 kept this phase, and r²SCAN+rVV10 refined 2.", "r²SCAN+rVV10": {"a_b_c_A": [5.229, 4.909, 5.479], "angles_deg": [90.0, 83.1, 90.0], "volume_per_cation_site_A3": 34.9, "by_element": {"Zr": {"coordination": 6.3, "bond_A": 2.122, "bader_charge_e": 2.69}, "O": {"coordination": 3.2, "bond_A": 2.126, "bader_charge_e": -1.34}}, "mean_stress_in_the_plane_GPa": -3.6}, "r²SCAN": {"a_b_c_A": [5.242, 4.92, 5.499], "angles_deg": [90.0, 83.0, 90.0]}, "PBEsol": {"a_b_c_A": [5.223, 4.899, 5.469], "angles_deg": [90.0, 83.0, 90.0]}, "LDA": {"a_b_c_A": [5.187, 4.866, 5.416], "angles_deg": [90.0, 83.0, 90.0]}, "gap_eV": {"r²SCAN+rVV10": 4.67, "r²SCAN": 4.69, "PBEsol": 4.11, "LDA": 4.05, "HSE06": 5.78}, "last_filled_and_first_empty_levels'_shifts_from_the_polar_phase_eV": {"HSE06": [-0.1, 0.16]}}, "antipolar orthorhombic (Pbca)": {"search": "PET-MAD relaxed 4 starts, of which 4 kept this phase, and r²SCAN+rVV10 refined 2.", "r²SCAN+rVV10": {"a_b_c_A": [5.256, 4.909, 5.066], "angles_deg": [90.0, 86.9, 90.0], "volume_per_cation_site_A3": 32.63, "by_element": {"Zr": {"coordination": 6.8, "bond_A": 2.129, "bader_charge_e": 2.68}, "O": {"coordination": 3.4, "bond_A": 2.127, "bader_charge_e": -1.34}}, "mean_stress_in_the_plane_GPa": -11.4}, "r²SCAN": {"a_b_c_A": [5.266, 4.92, 5.083], "angles_deg": [90.0, 87.0, 90.0]}, "PBEsol": {"a_b_c_A": [5.244, 4.899, 5.054], "angles_deg": [90.0, 86.9, 90.0]}, "LDA": {"a_b_c_A": [5.207, 4.866, 5.011], "angles_deg": [90.0, 86.9, 90.0]}, "gap_eV": {"r²SCAN+rVV10": 4.38, "r²SCAN": 4.37, "PBEsol": 3.81, "LDA": 3.84, "HSE06": 5.5}, "last_filled_and_first_empty_levels'_shifts_from_the_polar_phase_eV": {"HSE06": [-0.06, -0.08]}}, "tetragonal (P4₂/nmc)": {"search": "PET-MAD relaxed 2 starts, of which 2 kept this phase, and r²SCAN+rVV10 refined 2.", "r²SCAN+rVV10": {"a_b_c_A": [5.226, 4.909, 5.118], "angles_deg": [90.0, 86.7, 90.0], "volume_per_cation_site_A3": 32.77, "by_element": {"Zr": {"coordination": 6.6, "bond_A": 2.133, "bader_charge_e": 2.69}, "O": {"coordination": 3.3, "bond_A": 2.133, "bader_charge_e": -1.35}}, "mean_stress_in_the_plane_GPa": -10.8}, "r²SCAN": {"a_b_c_A": [5.259, 4.92, 5.134], "angles_deg": [90.0, 86.5, 90.0]}, "PBEsol": {"a_b_c_A": [5.203, 4.899, 5.106], "angles_deg": [90.0, 86.8, 90.0]}, "LDA": {"a_b_c_A": [5.127, 4.866, 5.06], "angles_deg": [90.0, 87.2, 90.0]}, "gap_eV": {"r²SCAN+rVV10": 4.62, "r²SCAN": 4.65, "PBEsol": 4.03, "LDA": 3.96, "HSE06": 5.73}, "last_filled_and_first_empty_levels'_shifts_from_the_polar_phase_eV": {"HSE06": [-0.05, 0.17]}}, "best-oriented polar": {"search": "PET-MAD relaxed 4 starts, of which 4 kept this phase, and r²SCAN+rVV10 refined 3.", "r²SCAN+rVV10": {"a_b_c_A": [5.271, 4.909, 5.075], "angles_deg": [90.0, 86.7, 90.0], "volume_per_cation_site_A3": 32.78, "by_element": {"Zr": {"coordination": 6.7, "bond_A": 2.125, "bader_charge_e": 2.68}, "O": {"coordination": 3.4, "bond_A": 2.123, "bader_charge_e": -1.34}}, "mean_stress_in_the_plane_GPa": -12.7}, "r²SCAN": {"a_b_c_A": [5.286, 4.92, 5.093], "angles_deg": [90.0, 86.7, 90.0]}, "PBEsol": {"a_b_c_A": [5.259, 4.899, 5.064], "angles_deg": [90.0, 86.7, 90.0]}, "LDA": {"a_b_c_A": [5.218, 4.866, 5.02], "angles_deg": [90.0, 86.7, 90.0]}, "gap_eV": {"r²SCAN+rVV10": 4.4, "r²SCAN": 4.39, "PBEsol": 3.85, "LDA": 3.88, "HSE06": 5.52}, "last_filled_and_first_empty_levels'_shifts_from_the_polar_phase_eV": {"HSE06": [0.0, 0.0]}}, "non-polar orthorhombic (Pbcn)": {"not_found": "It wasn't found without stress, so it wasn't tried as a film."}}, "r²SCAN+rVV10_structure_of_the_polar_phase": {"cell_A": [[10.539, 0.0, 0.284], [0.0, 9.818, 0.0], [0.313, 0.0, 10.145]], "fractional_positions": {"Zr": "0.0165 0.0087 0.0004; 0.0165 0.0087 0.5004; 0.9835 0.2391 0.2495; 0.9835 0.2391 0.7496; 0.0165 0.5087 0.0004; 0.0165 0.5087 0.5004; 0.9835 0.7391 0.2496; 0.9835 0.7391 0.7496; 0.2334 0.0109 0.2495; 0.2334 0.0109 0.7495; 0.2666 0.2414 0.0005; 0.2666 0.2414 0.5005; 0.2334 0.5109 0.2495; 0.2334 0.5109 0.7495; 0.2666 0.7414 0.0005; 0.2666 0.7414 0.5005; 0.5165 0.0087 0.0004; 0.5165 0.0087 0.5004; 0.4835 0.2391 0.2495; 0.4835 0.2391 0.7496; 0.5165 0.5087 0.0004; 0.5165 0.5087 0.5004; 0.4835 0.7391 0.2496; 0.4834 0.7391 0.7496; 0.7334 0.0109 0.2495; 0.7334 0.0109 0.7495; 0.7666 0.2414 0.0005; 0.7666 0.2414 0.5005; 0.7334 0.5109 0.2495; 0.7334 0.5109 0.7495; 0.7666 0.7414 0.0005; 0.7666 0.7414 0.5005", "O": "0.1310 0.1462 0.1246; 0.1173 0.1487 0.3749; 0.1310 0.1462 0.6246; 0.1173 0.1487 0.8749; 0.0646 0.4145 0.1872; 0.1872 0.4130 0.4361; 0.0646 0.4145 0.6872; 0.1872 0.4130 0.9360; 0.1310 0.6462 0.1246; 0.1173 0.6487 0.3749; 0.1310 0.6462 0.6246; 0.1173 0.6487 0.8749; 0.0646 0.9145 0.1872; 0.1872 0.9130 0.4360; 0.0646 0.9145 0.6872; 0.1872 0.9130 0.9361; 0.3810 0.1038 0.1246; 0.3673 0.1012 0.3749; 0.3809 0.1038 0.6246; 0.3673 0.1012 0.8749; 0.3146 0.3355 0.1874; 0.4373 0.3369 0.4360; 0.3146 0.3355 0.6874; 0.4373 0.3369 0.9360; 0.3810 0.6038 0.1246; 0.3673 0.6012 0.3749; 0.3810 0.6038 0.6246; 0.3673 0.6012 0.8749; 0.3146 0.8355 0.1874; 0.4373 0.8369 0.4360; 0.3146 0.8355 0.6874; 0.4373 0.8369 0.9360; 0.6310 0.1462 0.1246; 0.6173 0.1487 0.3749; 0.6310 0.1462 0.6246; 0.6173 0.1487 0.8749; 0.5646 0.4145 0.1872; 0.6872 0.4130 0.4360; 0.5646 0.4145 0.6872; 0.6872 0.4130 0.9360; 0.6310 0.6462 0.1246; 0.6173 0.6487 0.3749; 0.6310 0.6462 0.6246; 0.6173 0.6487 0.8749; 0.5646 0.9145 0.1872; 0.6872 0.9130 0.4361; 0.5646 0.9145 0.6872; 0.6872 0.9130 0.9361; 0.8809 0.1038 0.1246; 0.8673 0.1012 0.3749; 0.8810 0.1038 0.6246; 0.8673 0.1012 0.8749; 0.8146 0.3355 0.1874; 0.9373 0.3369 0.4360; 0.8146 0.3355 0.6874; 0.9373 0.3369 0.9360; 0.8810 0.6038 0.1246; 0.8673 0.6012 0.3749; 0.8810 0.6038 0.6246; 0.8673 0.6012 0.8749; 0.8146 0.8355 0.1874; 0.9373 0.8369 0.4360; 0.8146 0.8355 0.6874; 0.9373 0.8369 0.9360"}}, "notes_on_the_results": {"doubts": ["The cell that is listed as the monoclinic phase is strongly distorted, and lies 39% of the way to the tetragonal phase."]}, "run_times": ["one phase's search with PET-MAD, and its r²SCAN+rVV10 relaxations in our DFT code, 5 runs (96 atoms): 53 to 155 s each on 4 vCPUs (AMD EPYC).", "tighter r²SCAN+rVV10 relaxations of the phases in our DFT code, 6 runs (96 atoms): 43 to 60 s each on 8 vCPUs (AMD EPYC, AMD EPYC 9755).", "one phase's r²SCAN+rVV10 relaxations in our DFT code as a clamped film, with starts and steps from PET-MAD, 5 runs (96 atoms): 46 to 289 s each on 8 vCPUs (AMD EPYC 9755, Intel Xeon).", "r²SCAN+rVV10 single points in our DFT code, with a search for lower electronic states and Bader charges (96 atoms): 1,308 s on 8 vCPUs (AMD EPYC 9755).", "the phases, bands and saddle relaxed again in r²SCAN, in our DFT code, with steps from PET-MAD (96 atoms): 2,345 s on 8 vCPUs (AMD EPYC 9755).", "tighter r²SCAN relaxations of the phases in our DFT code (96 atoms): 206 s on 8 vCPUs (AMD EPYC 9755).", "r²SCAN single points in our DFT code, with a search for lower electronic states (96 atoms): 608 s on 8 vCPUs (AMD EPYC 9755).", "the phases, bands and saddle relaxed again in PBEsol, in our DFT code, with steps from PET-MAD (96 atoms): 1,281 s on 8 vCPUs (AMD EPYC 9755).", "tighter PBEsol relaxations of the phases in our DFT code (96 atoms): 159 s on 8 vCPUs (AMD EPYC 9755).", "PBEsol single points in our DFT code, with a search for lower electronic states (96 atoms): 191 s on 8 vCPUs (AMD EPYC 9755).", "the phases, bands and saddle relaxed again in LDA, in our DFT code, with steps from PET-MAD (96 atoms): 2,013 s on 8 vCPUs (AMD EPYC 9755).", "tighter LDA relaxations of the phases in our DFT code (96 atoms): 143 s on 8 vCPUs (AMD EPYC 9755).", "LDA single points in our DFT code, with a search for lower electronic states (96 atoms): 127 s on 8 vCPUs (AMD EPYC 9755).", "HSE06 single points in our DFT code, with a search for lower electronic states, 3 runs (96 atoms): 53 to 88 s each on one H100."]}